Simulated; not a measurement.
{"material": "BaTiO₃/NaTaO₃ on BaTiO₃(001)", "family": "junctions of perovskite oxides", "design": {"substrate": "BaTiO3", "face": "001", "first": "BaTiO3", "second": "NaTaO3"}, "junction": "BaTiO₃/NaTaO₃ on BaTiO₃(001)", "structure": "perovskite", "substrate": "BaTiO₃", "face": "(001)", "method": {"program": "dft", "version": "0.2.0 for most permittivities and relaxations of superlattices", "settings": "PAW at 520 eV. Each layer is relaxed in r²SCAN as a strained bulk crystal. Its band edges are those of a dielectric-dependent hybrid, which is PBE0 with its share of exact exchange set once to the inverse of the layer's electronic permittivity in r²SCAN. r²SCAN adds the shifts from a finer k-mesh and from spin–orbit coupling. The potentials at the atoms of an r²SCAN superlattice line up the two layers, whose middles are held while the interfaces relax, and the barriers are the mean of its two interfaces'."}, "check_against_measurements": {"summary": "The barrier for holes was compared with five measured junctions (Schafranek et al., 2011; Treske et al., 2015; Baniecki et al., 2017; Kim et al., 2019; Hoffmann et al., 2026), which are too few for a verdict. Two of the five are photoemission values that their authors think 0.3 and 0.4 eV too small, and two more junctions were left out since laboratories disagree. Its mean error was 0.58 eV in a value, more than the measured values' mean size of 0.34 eV, and 0.43 eV in a change between two junctions, which beats predicting no change (0.73 eV) only through one of the five. Two barriers calculated as 1.1 eV were measured as 0.16 and 0.30 eV, and one calculated as −0.54 eV as 0.15 eV. HSE06, which hadn't been chosen beforehand, did better on the same five, with 0.37 eV in a value and 0.16 eV in a change. The barrier for electrons did worse than predicting no change, with a mean error of 1.2 eV on six junctions, whose values were derived from valence offsets and gaps, or from tunnelling fits that their authors call underestimates (Kim et al., 2017 and 2019; Cho et al., 2021). Alloys and the gaps are unchecked.", "properties": {"barrier for holes": {"bar": "missed, with too few cases, an error in a change of 0.43 eV, against a bar of 0.35 and 0.73 for predicting no change, and an error in a value of 0.58 eV, against a bar of 0.17", "least_change_taken_as_resolved": "0.75 eV"}}, "failed": {"barrier for electrons": "an error in a change of 0.83 eV, against a bar of 0.13 and 0.27 for predicting no change"}}, "warnings": "An alloy is one small ordered cell, the interfaces are undoped, and the atoms don't vibrate. Whether a layer could be grown, or would relax its strain, separate or take another structure, is untested. Each bulk layer keeps a centre of inversion, so a ferroelectric is calculated unpolarised. The superlattice's free planes can polarise. In five junctions with a titanate, barring their moves in the plane changed the r²SCAN line-up by up to 0.05 eV. Relaxed in the DFT code's r²SCAN, eleven alloys' lattice constants lay from 0.1% below to 0.8% above the interpolated ones, so an alloy's strains can be out by that much. Two B cations in equal amounts are in rock-salt order, whose gap may be far from a random alloy's. The layers share an AO plane at one interface and a BO₂ plane at the other, and the barriers are the mean of the two. Those planes leave no charge even where the cations' valences differ, so any electron gas is left out.", "definitions": "The barrier for electrons is the second layer's conduction edge less the first's, and that for holes is the first's valence edge less the second's. Of the four methods, the last is the result, and the only one that the check against measurements speaks of. The substrate only sets the lattice in the plane. Strain is positive under tension, against a lattice that in an alloy is interpolated linearly between calculated ones.", "barriers_from_the_first_layer_into_the_second_eV": {"r²SCAN": {"electrons": 0.483, "holes": 0.157}, "HSE06": {"electrons": 0.429, "holes": 0.118}, "dielectric-dependent hybrid": {"electrons": 0.587, "holes": 0.377}, "that hybrid with spin–orbit coupling": {"electrons": 0.479, "holes": 0.388}}, "calculated_alignment": "straddling (type I)", "layers": [{"material": "BaTiO₃", "is_an_ordered_model_of_an_alloy": false, "strains_along_the_cell_vectors_in_the_plane_percent": [0.0, 0.0], "principal_strains_in_the_plane_percent": [0.0, 0.0], "strain_along_the_growth_percent": -0.01, "mean_bonds_A": {"Ti–O": 1.997}, "mean_B_O_B_angles_degrees": {"in the plane": 180.0, "across the plane": 180.0}, "electronic_permittivity_r2scan": 6.04, "share_of_exact_exchange": 0.165, "orbitals_of_the_edges_r2scan": {"valence": {"O 2p": 1.0}, "conduction": {"Ti 3d": 1.0}}, "gap_eV": {"r²SCAN": 2.173, "HSE06": 3.222, "dielectric-dependent hybrid": 3.203, "that hybrid with spin–orbit coupling": 3.187}, "structure_before_relaxing_A": {"symbols": ["O", "O", "O", "O", "O", "O", "O", "O", "O", "O", "O", "O", "Ti", "Ti", "Ti", "Ti", "Ba", "Ba", "Ba", "Ba"], "cell": [[5.649, 0.0, 0.0], [0.0, 5.649, 0.0], [0.0, 0.0, 7.988]], "positions": [[1.271025, 1.553475, -0.199722], [4.095525, 1.271025, 0.199722], [1.553475, 4.377975, -0.199722], [4.377975, 4.095525, 0.199722], [0.282418, 0.0, 1.997], [2.542082, 2.8245, 1.997], [1.271025, 1.553475, 4.193722], [4.095525, 1.271025, 3.794278], [1.553475, 4.377975, 4.193722], [4.377975, 4.095525, 3.794278], [-0.282418, 0.0, 5.991], [3.106918, 2.8245, 5.991], [0.0, 0.0, 0.0], [2.8245, 2.8245, 0.0], [0.0, 0.0, 3.994], [2.8245, 2.8245, 3.994], [2.8245, 0.0, 1.997], [0.0, 2.8245, 1.997], [2.8245, 0.0, 5.991], [0.0, 2.8245, 5.991]]}, "structure_after_relaxing_A": {"symbols": ["O", "O", "O", "O", "O", "O", "O", "O", "O", "O", "O", "O", "Ti", "Ti", "Ti", "Ti", "Ba", "Ba", "Ba", "Ba"], "cell": [[5.649, 0.0, 0.0], [0.0, 5.649, 0.0], [0.0, 0.0, 7.987592]], "positions": [[1.412402, 1.412211, 7.987475], [4.236902, 1.412289, 0.000116], [1.412098, 4.236711, 7.987475], [4.236598, 4.236789, 0.000116], [0.000198, -4.3e-05, 1.996898], [2.824302, 2.824457, 1.996898], [1.412402, 1.412211, 3.993912], [4.236902, 1.412289, 3.99368], [1.412098, 4.236711, 3.993912], [4.236598, 4.236789, 3.99368], [5.648802, 4.3e-05, 5.990694], [2.824698, 2.824543, 5.990694], [0.0, 0.0, -0.0], [2.8245, 2.8245, -0.0], [-0.0, 0.0, 3.993796], [2.8245, 2.8245, 3.993796], [2.824537, -9e-06, 1.996898], [-3.7e-05, 2.824491, 1.996898], [2.824463, 9e-06, 5.990694], [3.7e-05, 2.824509, 5.990694]]}}, {"material": "NaTaO₃", "is_an_ordered_model_of_an_alloy": false, "strains_along_the_cell_vectors_in_the_plane_percent": [2.9, 2.9], "principal_strains_in_the_plane_percent": [2.9, 2.9], "strain_along_the_growth_percent": -0.47, "mean_bonds_A": {"Ta–O": 1.998}, "mean_B_O_B_angles_degrees": {"in the plane": 165.4, "across the plane": 158.2}, "electronic_permittivity_r2scan": 4.77, "share_of_exact_exchange": 0.21, "orbitals_of_the_edges_r2scan": {"valence": {"O 2p": 0.999}, "conduction": {"O 2p": 0.023, "Ta 5d": 0.974}}, "gap_eV": {"r²SCAN": 2.813, "HSE06": 3.769, "dielectric-dependent hybrid": 4.167, "that hybrid with spin–orbit coupling": 4.054}, "structure_before_relaxing_A": {"symbols": ["O", "O", "O", "O", "O", "O", "O", "O", "O", "O", "O", "O", "Ta", "Ta", "Ta", "Ta", "Na", "Na", "Na", "Na"], "cell": [[5.649, 0.0, 0.0], [0.0, 5.649, 0.0], [0.0, 0.0, 7.633117]], "positions": [[1.271025, 1.553475, -0.190804], [4.095525, 1.271025, 0.190804], [1.553475, 4.377975, -0.190804], [4.377975, 4.095525, 0.190804], [0.282485, 0.0, 1.908279], [2.542015, 2.8245, 1.908279], [1.271025, 1.553475, 4.007363], [4.095525, 1.271025, 3.625754], [1.553475, 4.377975, 4.007363], [4.377975, 4.095525, 3.625754], [-0.282485, 0.0, 5.724838], [3.106985, 2.8245, 5.724838], [0.0, 0.0, 0.0], [2.8245, 2.8245, 0.0], [0.0, 0.0, 3.816559], [2.8245, 2.8245, 3.816559], [2.8245, 0.0, 1.908279], [0.0, 2.8245, 1.908279], [2.8245, 0.0, 5.724838], [0.0, 2.8245, 5.724838]]}, "structure_after_relaxing_A": {"symbols": ["O", "O", "O", "O", "O", "O", "O", "O", "O", "O", "O", "O", "Ta", "Ta", "Ta", "Ta", "Na", "Na", "Na", "Na"], "cell": [[5.649, 0.0, 0.0], [0.0, 5.649, 0.0], [0.0, 0.0, 7.728396]], "positions": [[1.410247, 1.414236, 7.47339], [4.234747, 1.410264, 0.255005], [1.414253, 4.238736, 7.47339], [4.238753, 4.234764, 0.255005], [0.371845, 0.000872, 1.932099], [2.452655, 2.825372, 1.932099], [1.410247, 1.414236, 4.119203], [4.234747, 1.410264, 3.609192], [1.414253, 4.238736, 4.119203], [4.238753, 4.234764, 3.609192], [5.277155, -0.000872, 5.796297], [3.196345, 2.823628, 5.796297], [0.0, -0.0, 0.0], [2.8245, 2.8245, 0.0], [0.0, -0.0, 3.864198], [2.8245, 2.8245, 3.864198], [2.86262, -0.001865, 1.932099], [-0.03812, 2.822635, 1.932099], [2.78638, 0.001865, 5.796297], [0.03812, 2.826365, 5.796297]]}}], "superlattice": {"thicknesses_A": {"BaTiO₃": 22.0, "NaTaO₃": 25.1}, "atoms_held": [1, 3, 6, 8, 11, 14, 17, 20, 23, 26, 29, 31, 34, 36, 39, 42, 45, 48, 51, 53, 56, 59, 63, 66, 70, 73, 76, 79, 82, 85, 89, 92, 95, 98, 102, 105, 108, 111, 115, 118], "structure_before_relaxing_A": {"symbols": ["O", "O", "O", "O", "O", "O", "O", "O", "O", "O", "O", "O", "O", "O", "O", "O", "O", "O", "O", "O", "O", "O", "O", "O", "O", "O", "O", "O", "O", "O", "O", "O", "O", "Ti", "Ti", "Ti", "Ti", "Ti", "Ti", "Ti", "Ti", "Ti", "Ti", "Ti", "Ba", "Ba", "Ba", "Ba", "Ba", "Ba", "Ba", "Ba", "Ba", "Ba", "Ba", "O", "O", "O", "O", "O", "O", "O", "O", "O", "O", "O", "O", "O", "O", "O", "O", "O", "O", "O", "O", "O", "O", "O", "O", "O", "O", "O", "O", "O", "O", "O", "O", "O", "O", "O", "O", "O", "O", "O", "Ta", "Ta", "Ta", "Ta", "Ta", "Ta", "Ta", "Ta", "Ta", "Ta", "Ta", "Ta", "Ta", "Na", "Na", "Na", "Na", "Na", "Na", "Na", "Na", "Na", "Na", "Na", "Na", "Na"], "cell": [[5.649, 0.0, 0.0], [0.0, 5.649, 0.0], [0.0, 0.0, 47.083165]], "positions": [[1.412402, 1.412211, 47.083048], [1.412402, 1.412211, 7.987475], [1.412402, 1.412211, 15.975067], [4.236902, 1.412289, 7.987708], [4.236902, 1.412289, 15.9753], [1.412098, 4.236711, 47.083048], [1.412098, 4.236711, 7.987475], [1.412098, 4.236711, 15.975067], [4.236598, 4.236789, 7.987708], [4.236598, 4.236789, 15.9753], [0.000198, 5.648957, 1.996898], [0.000198, 5.648957, 9.98449], [0.000198, 5.648957, 17.972082], [2.824302, 2.824457, 1.996898], [2.824302, 2.824457, 9.98449], [2.824302, 2.824457, 17.972082], [1.412402, 1.412211, 3.993912], [1.412402, 1.412211, 11.981504], [1.412402, 1.412211, 19.969096], [4.236902, 1.412289, 3.99368], [4.236902, 1.412289, 11.981272], [4.236902, 1.412289, 19.968864], [1.412098, 4.236711, 3.993912], [1.412098, 4.236711, 11.981504], [1.412098, 4.236711, 19.969096], [4.236598, 4.236789, 3.99368], [4.236598, 4.236789, 11.981272], [4.236598, 4.236789, 19.968864], [5.648802, 4.3e-05, 5.990694], [5.648802, 4.3e-05, 13.978286], [2.824698, 2.824543, 5.990694], [2.824698, 2.824543, 13.978286], [2.824698, 2.824543, 21.965878], [-0.0, -0.0, 0.0], [-0.0, -0.0, 7.987592], [-0.0, -0.0, 15.975184], [2.8245, 2.8245, 7.987592], [2.8245, 2.8245, 15.975184], [-0.0, -0.0, 3.993796], [-0.0, -0.0, 11.981388], [-0.0, -0.0, 19.96898], [2.8245, 2.8245, 3.993796], [2.8245, 2.8245, 11.981388], [2.8245, 2.8245, 19.96898], [2.824537, 5.648991, 1.996898], [2.824537, 5.648991, 9.98449], [2.824537, 5.648991, 17.972082], [5.648963, 2.824491, 1.996898], [5.648963, 2.824491, 9.98449], [5.648963, 2.824491, 17.972082], [2.824463, 9e-06, 5.990694], [2.824463, 9e-06, 13.978286], [3.7e-05, 2.824509, 5.990694], [3.7e-05, 2.824509, 13.978286], [3.7e-05, 2.824509, 21.965878], [1.410247, 1.414236, 23.642971], [1.410247, 1.414236, 31.371367], [1.410247, 1.414236, 39.099763], [4.234747, 1.410264, 24.152982], [4.234747, 1.410264, 31.881378], [4.234747, 1.410264, 39.609774], [4.234747, 1.410264, 0.255005], [1.414253, 4.238736, 23.642971], [1.414253, 4.238736, 31.371367], [1.414253, 4.238736, 39.099763], [4.238753, 4.234764, 24.152982], [4.238753, 4.234764, 31.881378], [4.238753, 4.234764, 39.609774], [4.238753, 4.234764, 0.255005], [0.371845, 0.000872, 25.830076], [0.371845, 0.000872, 33.558472], [0.371845, 0.000872, 41.286868], [2.452655, 2.825372, 25.830076], [2.452655, 2.825372, 33.558472], [2.452655, 2.825372, 41.286868], [1.410247, 1.414236, 28.01718], [1.410247, 1.414236, 35.745576], [1.410247, 1.414236, 43.473972], [4.234747, 1.410264, 27.507169], [4.234747, 1.410264, 35.235565], [4.234747, 1.410264, 42.963961], [1.414253, 4.238736, 28.01718], [1.414253, 4.238736, 35.745576], [1.414253, 4.238736, 43.473972], [4.238753, 4.234764, 27.507169], [4.238753, 4.234764, 35.235565], [4.238753, 4.234764, 42.963961], [5.277155, 5.648128, 21.965878], [5.277155, 5.648128, 29.694274], [5.277155, 5.648128, 37.42267], [5.277155, 5.648128, 45.151066], [3.196345, 2.823628, 29.694274], [3.196345, 2.823628, 37.42267], [3.196345, 2.823628, 45.151066], [-0.0, -0.0, 23.897977], [-0.0, -0.0, 31.626373], [-0.0, -0.0, 39.354769], [2.8245, 2.8245, 23.897977], [2.8245, 2.8245, 31.626373], [2.8245, 2.8245, 39.354769], [2.8245, 2.8245, 0.0], [-0.0, -0.0, 27.762175], [-0.0, -0.0, 35.490571], [-0.0, -0.0, 43.218967], [2.8245, 2.8245, 27.762175], [2.8245, 2.8245, 35.490571], [2.8245, 2.8245, 43.218967], [2.86262, 5.647135, 25.830076], [2.86262, 5.647135, 33.558472], [2.86262, 5.647135, 41.286868], [5.61088, 2.822635, 25.830076], [5.61088, 2.822635, 33.558472], [5.61088, 2.822635, 41.286868], [2.78638, 0.001865, 21.965878], [2.78638, 0.001865, 29.694274], [2.78638, 0.001865, 37.42267], [2.78638, 0.001865, 45.151066], [0.03812, 2.826365, 29.694274], [0.03812, 2.826365, 37.42267], [0.03812, 2.826365, 45.151066]]}, "structure_after_relaxing_A": {"symbols": ["O", "O", "O", "O", "O", "O", "O", "O", "O", "O", "O", "O", "O", "O", "O", "O", "O", "O", "O", "O", "O", "O", "O", "O", "O", "O", "O", "O", "O", "O", "O", "O", "O", "Ti", "Ti", "Ti", "Ti", "Ti", "Ti", "Ti", "Ti", "Ti", "Ti", "Ti", "Ba", "Ba", "Ba", "Ba", "Ba", "Ba", "Ba", "Ba", "Ba", "Ba", "Ba", "O", "O", "O", "O", "O", "O", "O", "O", "O", "O", "O", "O", "O", "O", "O", "O", "O", "O", "O", "O", "O", "O", "O", "O", "O", "O", "O", "O", "O", "O", "O", "O", "O", "O", "O", "O", "O", "O", "O", "Ta", "Ta", "Ta", "Ta", "Ta", "Ta", "Ta", "Ta", "Ta", "Ta", "Ta", "Ta", "Ta", "Na", "Na", "Na", "Na", "Na", "Na", "Na", "Na", "Na", "Na", "Na", "Na", "Na"], "cell": [[5.649, 0.0, 0.0], [0.0, 5.649, 0.0], [0.0, 0.0, 47.083165]], "positions": [[1.437102, 1.403284, 46.997741], [1.412402, 1.412211, 7.987475], [1.468519, 1.428777, 15.969275], [4.236902, 1.412289, 7.987708], [4.294527, 1.391913, 15.978594], [1.441108, 4.22424, 46.973385], [1.412098, 4.236711, 7.987475], [1.468816, 4.217244, 15.970086], [4.236598, 4.236789, 7.987708], [4.294541, 4.253672, 15.978977], [0.026393, 5.641995, 2.030855], [0.000198, 5.648957, 9.98449], [0.016347, 5.646222, 17.9723], [2.776355, 2.822195, 1.969224], [2.824302, 2.824457, 9.98449], [2.808509, 2.819931, 17.966566], [1.361732, 1.397334, 4.008984], [1.412402, 1.412211, 11.981504], [1.357176, 1.378572, 19.996715], [4.173981, 1.437215, 3.983657], [4.236902, 1.412289, 11.981272], [4.184002, 1.43411, 19.937094], [1.362738, 4.24927, 4.010859], [1.412098, 4.236711, 11.981504], [1.360776, 4.256866, 19.988513], [4.172882, 4.210512, 3.985577], [4.236598, 4.236789, 11.981272], [4.183673, 4.204066, 19.932603], [5.628549, -0.000259, 6.013792], [5.648802, 4.3e-05, 13.978286], [2.81543, 2.823493, 5.988403], [2.824698, 2.824543, 13.978286], [2.897795, 2.808346, 21.96302], [-0.110258, 0.040025, -0.089526], [0.0, 0.0, 7.987592], [-0.094619, -0.001542, 15.974418], [2.8245, 2.8245, 7.987592], [2.725868, 2.823098, 15.972789], [0.103533, 0.000936, 3.960391], [0.0, 0.0, 11.981388], [0.12158, -0.00261, 19.956168], [2.914963, 2.825564, 4.031727], [2.8245, 2.8245, 11.981388], [2.952697, 2.827169, 19.944971], [2.820999, 5.652549, 2.00152], [2.824537, 5.648991, 9.98449], [2.834209, 5.647638, 17.987472], [5.650829, 2.830763, 2.00631], [5.648963, 2.824491, 9.98449], [5.657014, 2.821117, 17.962157], [2.839543, 4.5e-05, 6.003872], [2.824463, 9e-06, 13.978286], [0.014664, 2.824459, 6.00531], [3.7e-05, 2.824509, 13.978286], [0.02831, 2.830693, 21.861465], [1.486295, 1.315741, 23.757849], [1.410247, 1.414236, 31.371367], [1.505553, 1.303831, 39.095538], [4.31389, 1.44473, 24.066038], [4.234747, 1.410264, 31.881378], [4.357519, 1.514522, 39.603302], [4.267569, 1.3869, 0.094385], [1.365646, 4.153993, 23.820144], [1.414253, 4.238736, 31.371367], [1.320471, 4.128221, 39.088201], [4.218336, 4.230905, 24.071437], [4.238753, 4.234764, 31.881378], [4.116454, 4.338506, 39.598988], [4.265241, 4.229034, 0.075454], [0.289531, -0.069086, 25.858097], [0.371845, 0.000872, 33.558472], [0.350946, -0.113161, 41.269596], [2.524514, 2.708405, 25.855459], [2.452655, 2.825372, 33.558472], [2.474552, 2.728189, 41.26472], [1.515154, 1.298814, 28.023664], [1.410247, 1.414236, 35.745576], [1.549418, 1.2703, 43.395245], [4.370741, 1.541198, 27.552026], [4.234747, 1.410264, 35.235565], [4.38226, 1.524629, 42.962032], [1.30149, 4.120454, 27.999086], [1.414253, 4.238736, 35.745576], [1.291769, 4.095398, 43.420497], [4.097139, 4.363407, 27.531369], [4.238753, 4.234764, 35.235565], [4.103985, 4.346924, 42.99007], [5.484933, 5.622902, 21.953805], [5.274392, 5.618674, 29.702607], [5.277155, 5.648128, 37.42267], [5.414996, 5.629983, 45.135597], [3.192557, 2.811243, 29.700528], [3.196345, 2.823628, 37.42267], [3.111176, 2.760374, 45.112471], [0.042344, 0.059284, 23.904883], [0.0, 0.0, 31.626373], [0.007906, 0.131059, 39.350426], [2.840127, 2.886107, 23.912361], [2.8245, 2.8245, 31.626373], [2.816554, 2.95703, 39.340665], [2.773235, 2.849385, -0.061533], [0.008944, 0.147552, 27.780277], [0.0, 0.0, 35.490571], [0.022214, 0.141561, 43.198144], [2.820674, 2.968343, 27.774397], [2.8245, 2.8245, 35.490571], [2.795249, 2.959389, 43.178729], [2.846681, 5.85811, 25.855561], [2.86262, 5.647135, 33.558472], [2.858182, 5.884525, 41.282743], [5.657274, 3.040031, 25.90586], [5.61088, 2.822635, 33.558472], [5.608677, 3.059641, 41.280341], [2.93487, 0.064258, 21.693171], [2.81401, 0.07752, 29.726975], [2.78638, 0.001865, 37.42267], [2.796288, 0.117358, 45.172135], [0.013669, 2.908672, 29.725426], [0.03812, 2.826365, 37.42267], [-0.07873, 2.997948, 45.171683]]}}, "run_times": ["r²SCAN relaxation of a strained layer in the DFT code, 4 runs (20 atoms): 22 to 48 s each on 16 vCPUs (AMD EPYC, Intel Xeon).", "r²SCAN bands and permittivity of a strained layer in the DFT code, 2 runs (20 atoms): 106 to 120 s each on 16 vCPUs (Intel Xeon).", "r²SCAN, HSE06, dielectric-dependent hybrid and spin–orbit levels of a strained layer in the DFT code, 2 runs (20 atoms): 122 to 130 s each on 16 vCPUs (AMD EPYC, Intel Xeon).", "r²SCAN relaxation of the superlattice (120 atoms): 619 s on 16 vCPUs (Intel Xeon)."]}